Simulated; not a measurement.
{"formula": "Ca2AgSbSe4", "space_group": "P2/m", "property": "Mössbauer parameters", "of": {"nucleus": "121Sb"}, "method": {"name": "r²SCAN+rVV10", "program": "dft", "known_error": "In our tests its isomer shifts missed 16 measured ones by 0.5 mm/s on average, and its quadrupole couplings missed 83 measured ones of various elements, three of them Sb's, by 10% in the median."}, "notes": ["The parameters are for atoms at rest. Velocities are for the γ ray of 37.13 keV. The coupling is eQVzz, for the ground level's tabulated quadrupole moment Q of −543 mb (Stone, IAEA, INDC(NDS)-0833, 2021).", "The isomer shift is against InSb, from the density at the nucleus by a straight line that is fitted to the measured shifts of 16 sites. In our tests that line put InSb itself at +0.47 mm/s, and not at zero. How well it ranks similar crystals hasn't been tested.", "Spin–orbit coupling is left out, which can move the gradients at and beside Sb. In our tests it moved some heavy elements' by next to nothing, and Bi's in Bi₂Se₃ by over half.", "The remaining notes are on the crystal's structure and ground state.", "r²SCAN+rVV10 puts Cu's and Ag's filled d levels too high, so such a compound's gap is typically 0.6 to 1.1 eV too narrow, and can close."], "structure": {"cell": {"a": 7.085, "b": 4.145, "c": 7.193, "beta": 109.51}, "sites": [["Ag", "1a", 0, 0, 0], ["Ca", "1e", 0.5, 0.5, 0], ["Ca", "1g", 0.5, 0, 0.5], ["Sb", "1f", 0, 0.5, 0.5], ["Se", "2m", 0.2442, 0, 0.745], ["Se", "2n", 0.2431, 0.5, 0.2514]], "relaxed_in": "r²SCAN+rVV10", "starting_structure": "a calculated one from the Alexandria database"}, "values": {"sites": {"Sb": {"isomer_shift_mm_per_s": -8.45, "quadrupole_coupling_mm_per_s": 3.62, "Vzz_1e21_V_per_m2": -8.26, "asymmetry": 0.19, "Vzz_axis": "towards a neighbouring Se"}}}, "ground_state": {"method": "r²SCAN+rVV10", "program": "dft", "energy_above_hull_meV_per_atom": 102, "magnetic_order": "none"}, "notes_on_the_results": {"notes": ["By Löwdin's projections, Sb's valence shell holds 1.94 s and 2.29 p electrons, of which the p orbital along the axis of Vzz holds 0.80 electrons, and the two across it 0.75 each on average. These counts move charge from anions to cations, so they compare only between sites with like neighbours, and to about 0.03 electron. In our tests an imbalance of under 0.2 electron followed the gradient poorly. In a few test crystals an s electron was worth about −19 mm/s of shift, and a p electron +1."]}, "run_times": {"this_property": ["r²SCAN+rVV10 single point with electric field gradients (8 atoms, 210 k-points): 26 s on 4 vCPUs (AMD EPYC).", "r²SCAN+rVV10 single point (8 atoms, 210 k-points): 29 s on 4 vCPUs (AMD EPYC).", "Together these used 3.7 vCPU-minutes."]}}